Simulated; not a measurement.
{"step": "CHCHCCCH2CHC* → CCHCH2CCCHC* + H*", "face": "Ir(111)", "about": "Part of a network of reactions for the thermal atomic layer deposition of Ir on itself. The slab was cut from the crystal at rev-vdW-DF2's lattice (a = 3.859 Å), and is 11.1 Å thick, with its lowest 67% of atoms held. In rev-vdW-DF2's tests of this slab with Cl, CO and an adatom, a finer k-mesh than the energies' moved an energy of adsorption by up to 0.02 eV (1.0%), a wider cell (where the site was the same) by 0.05 eV (2.3%), and more held layers by 0.06 eV (2.9%), where the percentages are of those energies' mean size.", "method": "Plane-wave PAW DFT in our DFT code. rev-vdW-DF2 made the structures and vibrations, from starts that learned potentials proposed, and r²SCAN+rVV10, optB88-vdW and RPBE are single points on those structures. optB88-vdW is close kin to rev-vdW-DF2, so their agreement shows little, and RPBE has no dispersion, so it binds large fragments too weakly. A star marks what is adsorbed. Each fragment is alone in its cell on a clean face, where a film that grows is crowded and rough. Energies are electronic, with no zero-point energy unless they say so. The slab is Ir96, with its lowest 64 atoms held, in a cell of 1.03 nm² by 27.5 Å, with a dipole correction. Its k-mesh is 2×2 shifted for structures and 3×3 shifted for energies, which are extrapolated from a Gaussian smearing of 0.2 eV. Each energy had a search for lower electronic states. rev-vdW-DF2's also tested for a magnet, and the other methods have spin only where it found one. Wavenumbers are with the slab held still, so by the reduced mass the stretch of a bond to one of its atoms is too low, by up to about half where that atom is much the lighter. Reactants and products are each at their lowest found, and apart, from runs that aren't among those timed here. Atoms count as bonded within 1.22 times the sum of their covalent radii plus 0.1 Å, and hollows of different stacking aren't told apart.", "search": "The learned potential PET-MAD began 18 scans and 40 guesses with the bonds half made, and refined the lowest, which it also tried at 24 other places. Another learned potential climbed from 32 copies of the lowest tops. DFT tried 2 of the lowest paths, and a lower one may exist. Moves between sites and conformers are taken to be faster than the step. One calculator jumped between all these structures, which is the likely cause of any warning on its trajectory's energy.", "known_errors": ["Against 15 barriers of small molecules on Ru, Rh, Ir and NiAl, derived from measurements (three are those of functionals that match molecular beams, one of them RPBE), the mean absolute error was 0.41 eV (46% of the mean size) in rev-vdW-DF2, 0.50 (55%) in r²SCAN+rVV10, 0.35 (39%) in optB88-vdW and 0.16 (18%) in RPBE. On average rev-vdW-DF2 put the 7 from the gas 0.56 eV (77%) too low, the 5 splittings on the surface 0.29 eV (31%) too low and the 3 recombinations 0.28 eV (22%) too high. In rev-vdW-DF2, 29 differences between them of over 0.2 eV (0.87 on average) were 58% off, and 86% had the right sign. So rev-vdW-DF2 missed our pass mark (0.2 eV and 25%, with differences under 50% off and 85% right in sign). RPBE met it. Trends between faces are barely tested. No measured case had a halogen, a precursor or a large ligand, or was on Mo or a silicide.", "A random 162 steps were searched again on PET-MAD alone, about three times as hard and from another seed. In rev-vdW-DF2 its top was over 0.1 eV lower (about 14% of a typical barrier) in 24, and that much higher in 11. Only 10 of the lower ones were converged saddles that lead to the products, and those were at most 0.5 eV lower.", "As a test of the program alone, VASP made r²SCAN+rVV10 single points on the same structures for 1099 steps of smaller fragments without spin. Its barriers differed from our DFT code's by a mean 0.004 eV (0.6% of their mean size), and by at most 0.03."], "outcome": "The top is a saddle that was converged on DFT's forces, with a negative curvature along its mode. DFT relaxations from its two sides gave the structures before and after it. Those could stop at 0.05 eV/Å, so either may be a shelf and no true minimum.", "top_above_the_reactants_eV": {"rev-vdW-DF2": 0.81, "r²SCAN+rVV10": 0.74, "optB88-vdW": 0.91, "RPBE": 0.89, "range": "0.17 eV, 20% of their mean size (0.17 eV without RPBE)"}, "reaction_energy_eV": {"rev-vdW-DF2": 0.27, "r²SCAN+rVV10": 0.19, "optB88-vdW": 0.34, "RPBE": 0.32, "range": "0.15 eV, 54% of their mean size (0.15 eV without RPBE)", "signs": "agree"}, "rates": {"about": "By transition-state theory, at kT/h over the highest in free energy of the top and the two sides, with no tunnelling, diffusion or count of equivalent paths. Where two fragments meet, a constant is per site, and is to be multiplied by both coverages. The adsorbate's atoms vibrate harmonically on a rigid slab, with imaginary modes and those under 50 cm⁻¹ raised to that, which understates the entropy of what is loosely bound.", "°C": [200, 300, 400], "forward": {"rev-vdW-DF2_zero_point_change_to_the_top_eV": -0.14, "rev-vdW-DF2_prefactor_over_the_top_at_300_°C_per_s": "1.2e+13", "log10_rate_constant_per_s": {"rev-vdW-DF2": [5.9, 7.2, 8.2], "r²SCAN+rVV10": [6.6, 7.8, 8.6], "optB88-vdW": [4.8, 6.3, 7.4], "RPBE": [5.1, 6.5, 7.6], "range": [1.8, 1.5, 1.2], "range_without_RPBE": [1.8, 1.5, 1.2]}}, "backward": {"rev-vdW-DF2_zero_point_change_to_the_top_eV": -0.02, "rev-vdW-DF2_prefactor_over_the_top_at_300_°C_per_s": "6.2e+12", "log10_rate_constant_per_s": {"rev-vdW-DF2": [7.3, 8.3, 8.9], "r²SCAN+rVV10": [7.1, 8.1, 8.8], "optB88-vdW": [6.9, 7.9, 8.7], "RPBE": [7.0, 8.0, 8.7], "range": [0.4, 0.4, 0.2], "range_without_RPBE": [0.4, 0.4, 0.2]}}}, "in_rev-vdW-DF2": {"apart": {"CHCHCCCH2CHC*": "C to 3 Ir; C to 1 Ir (×2); C to 2 Ir (×3)", "CCHCH2CCCHC*": "C to 3 Ir (×2); C to 1 Ir (×2); C to 2 Ir (×2)", "H*": "H to 1 Ir"}, "along_the_path": {"before": {"eV_against_the_top_on_the_structures_mesh": -0.64, "parting_C11–H12_Å": 1.1, "bonded": "C to 3 Ir; C to 1 Ir (×2); C to 2 Ir (×3)"}, "top": {"eV_against_the_top_on_the_structures_mesh": 0.0, "parting_C11–H12_Å": 1.49, "bonded": "C to 3 Ir (×2); C to 1 Ir (×2); C to 2 Ir (×2); H to 1 Ir"}, "after": {"eV_against_the_top_on_the_structures_mesh": -0.41, "parting_C11–H12_Å": 2.37, "bonded": "C to 3 Ir (×2); C to 1 Ir (×2); C to 2 Ir (×2); H to 1 Ir"}}, "at_the_top": {"bonds_to_the_slab_Å": {"C1–Ir(s)": [2.0, 2.02, 2.09], "C2–Ir(s)": [2.21], "C7–Ir(s)": [2.02, 2.31], "C8–Ir(s)": [2.06, 2.2], "C9–Ir(s)": [2.2], "C11–Ir(s)": [1.98, 2.07, 2.17], "H12–Ir(s)": [1.68]}, "own_bonds_Å": {"C1–C2": 1.43, "C2–C4": 1.52, "C4–C7": 1.5, "C7–C8": 1.39, "C8–C9": 1.42, "C9–C11": 1.44}, "bader_charge_e": -0.85, "bader_charges_e": {"C1": -0.38, "C2": -0.06, "C4": 0.08, "C7": -0.15, "C8": -0.23, "C9": -0.01, "C11": -0.33}, "work_function_eV": {"clean": 5.75, "with_it": 4.53}, "d_band_centre_of_the_bonded_atoms_when_clean_eV": -2.13, "largest_move_of_a_slab_atom_Å": 0.2, "wavenumbers_cm-1": "818i 150 239 278 314 324 385 406 421 443 496 522 526 544 609 619 700 815 822 872 906 972 1089 1147 1151 1204 1246 1268 1335 1392 1505 1863 2907 2965 3033 3060", "structure_Å": "C1 0.00 0.00 1.30; C2 -0.96 -0.61 2.16; H3 -0.65 -1.53 2.67; C4 -2.15 0.11 2.79; H5 -1.81 1.01 3.35; H6 -2.64 -0.57 3.51; C7 -3.13 0.54 1.74; C8 -4.52 0.43 1.72; C9 -5.74 0.99 2.19; H10 -5.79 1.74 2.99; C11 -6.86 0.59 1.38; H12 -8.07 1.34 1.84; Ir(s) 1.35 -0.89 0.09; Ir(s) -0.01 1.58 0.08; Ir(s) -1.36 -0.94 0.02; Ir(s) -4.08 -0.89 0.20; Ir(s) -2.72 1.58 0.07; Ir(s) -5.44 1.60 0.09; Ir(s) -6.89 -0.90 0.07; Ir(s) -8.23 1.57 0.18"}}, "run_times": ["a search for a fragment's poses with the learned potential PET-MAD (108 atoms): 803 s on 16 vCPUs (AMD EPYC).", "a search for a step's saddles with the learned potential PET-MAD (108 atoms): 1,227 s on 16 vCPUs (AMD EPYC).", "rev-vdW-DF2 search for a saddle and its ends in our DFT code, with the learned potential PET-MAD choosing the steps (108 atoms): 866 s on 16 vCPUs (AMD EPYC).", "rev-vdW-DF2 relaxation of a slab in our DFT code (96 atoms): 58 s on 16 vCPUs (AMD EPYC).", "rev-vdW-DF2 single point on a slab in our DFT code, with a search for lower electronic states, 3 runs (96 to 108 atoms): 30 to 660 s each on 16 vCPUs (AMD EPYC).", "r²SCAN+rVV10 single point on a slab in our DFT code, with a search for lower electronic states, 2 runs (96 to 108 atoms): 206 to 257 s each on 16 vCPUs (AMD EPYC).", "optB88-vdW single point on a slab in our DFT code, with a search for lower electronic states, 2 runs (96 to 108 atoms): 52 to 83 s each on 16 vCPUs (AMD EPYC).", "RPBE single point on a slab in our DFT code, with a search for lower electronic states, 2 runs (96 to 108 atoms): 39 to 71 s each on 16 vCPUs (AMD EPYC).", "searches for saddles and their ends with a learned potential, and not DFT (108 atoms): 21 s on one shared H100.", "rev-vdW-DF2 force constants of an adsorbate by finite differences in our DFT code, 2 runs (108 atoms): 996 to 1,318 s each on 16 vCPUs (AMD EPYC)."]}